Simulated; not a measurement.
{"formula": "RbLiZrSe3", "space_group": "P2_1/m", "property": "effective masses", "method": {"name": "r²SCAN+rVV10 without spin–orbit coupling or phonons, as the bare bands' conductivity masses, averaged over each edge's carriers at 300 K", "program": "The DFT code and BoltzTraP2 26.3.1", "known_error": "In our tests against HSE06 with spin–orbit coupling, r²SCAN's mean masses were 8% off for the electrons of 12 semiconductors and 13% off for the holes of nine, which were mostly too light."}, "notes": ["A carrier's mass is the harmonic mean over directions.", "The distance to the next band is the least at one k-point, among the states within 0.1 eV of the edge.", "Values are capped at 50 mₑ. A heavier mass is only rough, and the interpolation's noise can make it far too light.", "Coordinates of k are in the reciprocal axes of the conventional cell.", "The remaining notes are on the crystal's structure and ground state.", "The gap in r²SCAN+rVV10 is typically 20 to 30% too narrow, by our tests."], "structure": {"cell": {"a": 8.956, "b": 3.985, "c": 9.611, "beta": 110}, "sites": [["Rb", "2e", 0.2208, 0.25, 0.2606], ["Li", "2e", 0.0763, 0.25, 0.6016], ["Zr", "2e", 0.6803, 0.25, 0.1553], ["Se", "2e", 0.1278, 0.25, 0.8735], ["Se", "2e", 0.5322, 0.25, 0.8505], ["Se", "2e", 0.7806, 0.25, 0.4433]], "relaxed_in": "r²SCAN+rVV10", "starting_structure": "a calculated one from the Alexandria database"}, "values": {"electron_mass_mₑ": 0.92, "electron_masses_by_direction_mₑ": {"along b": 0.35, "along a": 2.7, "normal to the ab plane": "over 50"}, "electron_density_of_states_mass_mₑ": 2.3, "effective_density_of_conduction_states_at_300_K_per_cm3": 8.8e+19, "conduction_bottom_at": "zone-boundary point k = (0, 0, 0.5)", "distance_to_the_next_conduction_band_eV": 0.22, "hole_mass_mₑ": 0.9, "hole_masses_by_direction_mₑ": {"along [101]": 0.45, "along b": 0.92, "at 4° from [10−1]": 31}, "hole_density_of_states_mass_mₑ": 3.7, "effective_density_of_valence_states_at_300_K_per_cm3": 1.8e+20, "valence_top_at": "Γ", "distance_to_the_next_valence_band_eV": 0.0}, "ground_state": {"method": "r²SCAN+rVV10", "program": "dft", "energy_above_hull_meV_per_atom": 0, "magnetic_order": "none"}, "notes_on_the_results": {"notes": ["The conduction band comes within 0.02 eV of its bottom at Γ too.", "Electrons, whose edge lies at the zone-boundary point k = (0, 0, 0.5): 0.35 mₑ along b, 2.66 along a and 120 normal to the ab plane, with a harmonic mean of 0.92. Their band comes within 0.02 eV of that edge at Γ, where the gap counts as direct. Their density-of-states mass, with all bands and valleys, is 2.30 mₑ. At the edge's own wavevector, the next band lies 0.29 eV higher. Among the states within 0.1 eV of the edge, that vertical distance falls to about 0.22 eV."]}, "run_times": {"this_property": ["r²SCAN+rVV10 single point with band energies, 6 runs (12 atoms, 32 k-points): from 8 s (bands at 255 k-points) to 32 s (bands at 320 k-points) on 16 vCPUs, summing to 1.9 min.", "r²SCAN+rVV10 single point with band energies (12 atoms, 32 k-points, bands at 1 k-point): 13 s on 4 vCPUs (Intel Xeon).", "BoltzTraP2, band interpolation and Boltzmann transport (12 atoms, 6 bands, 745 irreducible k-points): 23 s on 4 vCPUs (AMD EPYC).", "Together these used 33 vCPU-minutes."]}}